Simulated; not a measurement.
{"material": "Ir(111) on B-ended ReB₂(0001) (rhenium diboride structure)", "family": "metal films on borides", "design": {"metal": "Ir(111)", "substrate": "ReB2(0001):B"}, "interface": "Ir(111) on B-ended ReB₂(0001) (rhenium diboride structure)", "metal_structure": "fcc", "model": "A clean film on a clean face, at 0 K. It is strained to a common cell with at least six of its atoms to a layer, and never to a smaller one or a multiple of that, even where the two lattices match, so it usually meets the face at many different sites. The work of adhesion is the work to part them, or twice the metal's surface energy if that is less. The contact angle follows from it by the Young–Dupré equation.", "method": "r²SCAN+rVV10 with PAW at 450 eV, in the DFT code. The learned potential PET-MAD searched for the face's reconstruction and the film's placing, and DFT relaxed the lowest that it found, with the ceramic's lower half held and the film's outer layers rigid. There is no dipole correction. Each material's crystal and surface energy, and an insulator's band edges, were calculated once beforehand, and aren't among this design's timed runs.", "check_against_measurements": {"summary": "The work of adhesion was compared with published wetting, mostly read at second hand (Samsonov 1973, Passerone 2006 and 2007, and others). Nearly all is of liquid drops, whose works were divided by 0.78, the median ratio of the liquids' measured tensions to the calculated surface energies. On 18 pairs, changes were 1.21 J/m² off, against 1.36 for predicting none. All 18 were calculated to wet fully, though 13 were measured at over 90°, perhaps on oxidised faces. Each value is then twice the metal's surface energy, whatever the substrate. With one disputed pair, Cu on TiB₂, the method is no better than predicting no change. The height is unchecked. Those pairs are all on TiB₂, ZrB₂ and HfB₂, so the other borides are unchecked, as are films of Sb, Bi and compounds.", "properties": {"work of adhesion": {"bar": "missed, with an error in a change of 1.21 J/m² where at most 0.45 was allowed, and 55% of signs right where 80% were needed", "least_change_taken_as_resolved": "1.3 J/m²"}}}, "known_limit": "The work to part is the strained film's, while the metal's surface energy is the unstrained one. The contact angle, the cap on the work of adhesion and any interface energy therefore mix the two, and may be biased where the strain changes the film's area by over 5%, as it does in this cell. The size of that bias wasn't calculated.", "warnings": ["This face's ending names its highest atoms, or an ionic crystal's highest cation, which needn't make up its whole outer plane."], "work_of_adhesion_J_per_m2": 4.12, "work_to_part_J_per_m2": 4.12, "work_to_part_before_sides_relax_J_per_m2": 4.78, "work_to_part_by_PET_MAD_J_per_m2": 3.16, "given_back_as_sides_relax_J_per_m2": {"film": 0.22, "ceramic": 0.44}, "contact_angle_degrees": 65, "metal_surface_energy_J_per_m2": 2.91, "ceramic_surface_energy_mean_of_both_faces_J_per_m2": 4.27, "first_layer_above_highest_ceramic_atom_angstrom": 1.36, "first_layer_to_nearest_ceramic_atom": {"Ir–Re": {"least_angstrom": 3.69, "mean_angstrom": 3.82, "film_atoms": 13, "film_atoms_near_the_least": 13, "near_means_within_angstrom": 0.35}, "Ir–B": {"least_angstrom": 2.09, "mean_angstrom": 2.17, "film_atoms": 13, "film_atoms_near_the_least": 13, "near_means_within_angstrom": 0.35}}, "in_the_top_angstrom_of_a_cell_of_the_bare_face": "2 B", "area_angstrom2": 87.2, "film_principal_strains": [0.0267, 0.0267], "angle_as_laid_between_film_shortest_in_plane_bond_and_face_shortest_repeat_degrees": 16.1, "k_mesh": [3, 3, 1], "crystals": ["ReB₂ is indexed in P63/mmc, with a = 2.897 Å, c = 7.457 Å, as DFT relaxed it. It started from the Crystallography Open Database's entry 2310090, which PET-MAD relaxed first."], "structure_relaxed_by_PET_MAD": {"cell_angstrom": [[0.0, -10.036, 0.0], [8.692, -5.018, 0.0], [0.0, 0.0, 32.362]], "elements": ["Re", "Re", "Re", "Re", "Re", "Re", "Re", "Re", "Re", "Re", "Re", "Re", "B", "B", "B", "B", "B", "B", "B", "B", "B", "B", "B", "B", "B", "B", "B", "B", "B", "B", "B", "B", "B", "B", "B", "B", "Re", "Re", "Re", "Re", "Re", "Re", "Re", "Re", "Re", "Re", "Re", "Re", "B", "B", "B", "B", "B", "B", "B", "B", "B", "B", "B", "B", "B", "B", "B", "B", "B", "B", "B", "B", "B", "B", "B", "B", "Re", "Re", "Re", "Re", "Re", "Re", "Re", "Re", "Re", "Re", "Re", "Re", "B", "B", "B", "B", "B", "B", "B", "B", "B", "B", "B", "B", "B", "B", "B", "B", "B", "B", "B", "B", "B", "B", "B", "B", "Re", "Re", "Re", "Re", "Re", "Re", "Re", "Re", "Re", "Re", "Re", "Re", "B", "B", "B", "B", "B", "B", "B", "B", "B", "B", "B", "B", "B", "B", "B", "B", "B", "B", "B", "B", "B", "B", "B", "B", "Ir", "Ir", "Ir", "Ir", "Ir", "Ir", "Ir", "Ir", "Ir", "Ir", "Ir", "Ir", "Ir", "Ir", "Ir", "Ir", "Ir", "Ir", "Ir", "Ir", "Ir", "Ir", "Ir", "Ir", "Ir", "Ir", "Ir", "Ir", "Ir", "Ir", "Ir", "Ir", "Ir", "Ir", "Ir", "Ir", "Ir", "Ir", "Ir", "Ir", "Ir", "Ir", "Ir", "Ir", "Ir", "Ir", "Ir", "Ir", "Ir", "Ir", "Ir", "Ir"], "positions_angstrom": [[5.794, -11.709, 5.5], [4.346, -9.2, 5.5], [1.448, -9.2, 5.5], [5.794, -6.691, 5.5], [2.897, -6.691, 5.5], [-0.0, -6.691, 5.5], [4.346, -4.182, 5.5], [1.448, -4.182, 5.5], [7.243, -9.2, 5.5], [2.897, -1.673, 5.5], [-0.0, -1.673, 5.5], [7.243, -4.182, 5.5], [4.346, -10.873, 6.897], [2.897, -8.364, 6.897], [-0.0, -8.364, 6.897], [4.346, -5.854, 6.897], [1.449, -5.854, 6.897], [7.243, -10.873, 6.897], [2.897, -3.345, 6.897], [-0.0, -3.345, 6.897], [5.794, -8.364, 6.897], [1.449, -0.836, 6.897], [7.243, -5.854, 6.897], [5.794, -3.345, 6.897], [5.794, -11.709, 7.626], [4.346, -9.2, 7.626], [1.448, -9.2, 7.626], [5.794, -6.691, 7.626], [2.897, -6.691, 7.626], [-0.0, -6.691, 7.626], [4.346, -4.182, 7.626], [1.448, -4.182, 7.626], [7.243, -9.2, 7.626], [2.897, -1.673, 7.626], [-0.0, -1.673, 7.626], [7.243, -4.182, 7.626], [4.346, -10.873, 9.138], [2.897, -8.364, 9.138], [-0.0, -8.364, 9.138], [4.346, -5.854, 9.138], [1.449, -5.854, 9.138], [7.243, -10.873, 9.138], [2.897, -3.345, 9.138], [-0.0, -3.345, 9.138], [5.794, -8.364, 9.138], [1.449, -0.836, 9.138], [7.243, -5.854, 9.138], [5.794, -3.345, 9.138], [5.794, -11.709, 10.646], [4.346, -9.2, 10.646], [1.449, -9.2, 10.646], [5.794, -6.691, 10.646], [2.897, -6.691, 10.646], [0.0, -6.691, 10.646], [4.346, -4.182, 10.646], [1.449, -4.182, 10.646], [7.243, -9.2, 10.646], [2.897, -1.673, 10.646], [0.0, -1.673, 10.646], [7.243, -4.182, 10.646], [4.346, -10.873, 11.371], [2.897, -8.364, 11.371], [0.0, -8.364, 11.371], [4.346, -5.854, 11.371], [1.449, -5.854, 11.371], [7.243, -10.873, 11.371], [2.897, -3.345, 11.371], [0.0, -3.345, 11.371], [5.794, -8.364, 11.371], [1.449, -10.873, 11.371], [7.243, -5.854, 11.371], [5.794, -13.382, 11.371], [5.797, -11.709, 12.893], [4.349, -9.201, 12.889], [1.449, -9.201, 12.882], [5.796, -6.693, 12.89], [2.899, -6.691, 12.882], [0.001, -6.691, 12.882], [4.347, -4.184, 12.893], [1.449, -4.18, 12.889], [7.246, -9.2, 12.89], [2.898, -1.672, 12.893], [-0.0, -1.672, 12.89], [7.242, -4.184, 12.889], [4.348, -10.874, 14.398], [2.896, -8.364, 14.38], [0.001, -8.364, 14.38], [4.344, -5.863, 14.398], [1.448, -5.857, 14.38], [7.25, -10.873, 14.398], [2.896, -3.345, 14.398], [-0.0, -3.342, 14.395], [5.799, -8.367, 14.395], [1.444, -10.869, 14.397], [7.239, -5.859, 14.394], [5.793, -13.385, 14.398], [5.807, -11.709, 15.092], [4.352, -9.196, 15.091], [1.447, -9.191, 15.077], [5.794, -6.705, 15.093], [2.889, -6.699, 15.077], [0.01, -6.697, 15.077], [4.342, -4.195, 15.092], [1.441, -4.18, 15.091], [7.253, -9.196, 15.093], [2.889, -11.702, 15.092], [-0.01, -1.669, 15.092], [7.245, -14.229, 15.091], [4.356, -10.882, 16.632], [2.904, -8.383, 16.598], [-0.018, -8.363, 16.597], [4.334, -5.893, 16.638], [1.46, -5.84, 16.597], [7.282, -10.867, 16.638], [2.898, -3.335, 16.632], [0.008, -3.313, 16.626], [5.821, -8.389, 16.626], [1.423, -10.845, 16.636], [7.211, -5.868, 16.626], [5.784, -13.389, 16.632], [4.346, -12.548, 18.14], [2.868, -10.008, 18.233], [-0.003, -9.986, 18.426], [4.304, -7.561, 18.423], [1.451, -7.533, 18.893], [7.287, -12.538, 18.232], [2.887, -5.065, 18.233], [0.05, -5.047, 18.42], [5.822, -10.052, 18.217], [1.447, -2.485, 18.218], [7.246, -7.53, 18.536], [5.771, -5.037, 18.215], [2.9, -11.69, 18.285], [1.423, -9.124, 18.096], [7.225, -14.204, 18.148], [2.842, -6.758, 18.094], [0.086, -6.712, 18.095], [5.81, -11.727, 18.292], [1.475, -4.177, 18.151], [7.296, -9.21, 18.188], [4.341, -9.229, 18.149], [-0.018, -1.627, 18.184], [5.765, -6.736, 18.185], [4.325, -4.191, 18.296], [3.042, -17.11, 20.237], [3.685, -19.844, 20.236], [4.354, -12.548, 20.227], [6.239, -20.671, 20.254], [5.068, -15.14, 20.255], [7.056, -13.34, 20.236], [0.267, -16.417, 20.239], [5.656, -17.776, 20.234], [7.863, -16.083, 20.234], [1.053, -9.135, 20.241], [8.228, -18.841, 20.232], [1.754, -11.868, 20.255], [2.314, -14.493, 20.235], [1.454, -17.567, 22.51], [2.127, -10.235, 22.492], [2.801, -12.954, 22.49], [4.775, -11.005, 22.491], [3.457, -15.633, 22.493], [5.475, -13.689, 22.491], [7.466, -21.816, 22.492], [4.12, -18.317, 22.482], [6.153, -16.377, 22.484], [8.163, -14.483, 22.482], [6.766, -19.11, 22.483], [0.134, -12.196, 22.483], [0.769, -14.885, 22.482], [-0.106, -7.917, 24.648], [0.562, -10.619, 24.648], [1.231, -13.321, 24.648], [3.237, -11.391, 24.648], [1.899, -16.023, 24.648], [3.905, -14.093, 24.648], [5.911, -12.163, 24.648], [2.568, -18.725, 24.648], [4.574, -16.795, 24.648], [6.58, -14.865, 24.648], [5.242, -19.497, 24.648], [7.248, -17.567, 24.648], [7.917, -20.269, 24.648], [3.014, -17.181, 26.862], [3.682, -19.883, 26.862], [4.351, -12.549, 26.862], [6.357, -20.655, 26.862], [5.02, -15.251, 26.862], [7.025, -13.321, 26.862], [0.339, -16.409, 26.862], [5.688, -17.953, 26.862], [7.694, -16.023, 26.862], [1.008, -9.075, 26.862], [8.362, -18.725, 26.862], [1.677, -11.777, 26.862], [2.345, -14.479, 26.862]]}, "structure_relaxed_by_DFT": {"cell_angstrom": [[0.0, -10.036, 0.0], [8.692, -5.018, 0.0], [0.0, 0.0, 32.362]], "elements": ["Re", "Re", "Re", "Re", "Re", "Re", "Re", "Re", "Re", "Re", "Re", "Re", "B", "B", "B", "B", "B", "B", "B", "B", "B", "B", "B", "B", "B", "B", "B", "B", "B", "B", "B", "B", "B", "B", "B", "B", "Re", "Re", "Re", "Re", "Re", "Re", "Re", "Re", "Re", "Re", "Re", "Re", "B", "B", "B", "B", "B", "B", "B", "B", "B", "B", "B", "B", "B", "B", "B", "B", "B", "B", "B", "B", "B", "B", "B", "B", "Re", "Re", "Re", "Re", "Re", "Re", "Re", "Re", "Re", "Re", "Re", "Re", "B", "B", "B", "B", "B", "B", "B", "B", "B", "B", "B", "B", "B", "B", "B", "B", "B", "B", "B", "B", "B", "B", "B", "B", "Re", "Re", "Re", "Re", "Re", "Re", "Re", "Re", "Re", "Re", "Re", "Re", "B", "B", "B", "B", "B", "B", "B", "B", "B", "B", "B", "B", "B", "B", "B", "B", "B", "B", "B", "B", "B", "B", "B", "B", "Ir", "Ir", "Ir", "Ir", "Ir", "Ir", "Ir", "Ir", "Ir", "Ir", "Ir", "Ir", "Ir", "Ir", "Ir", "Ir", "Ir", "Ir", "Ir", "Ir", "Ir", "Ir", "Ir", "Ir", "Ir", "Ir", "Ir", "Ir", "Ir", "Ir", "Ir", "Ir", "Ir", "Ir", "Ir", "Ir", "Ir", "Ir", "Ir", "Ir", "Ir", "Ir", "Ir", "Ir", "Ir", "Ir", "Ir", "Ir", "Ir", "Ir", "Ir", "Ir"], "positions_angstrom": [[5.794, -11.709, 5.5], [4.346, -9.2, 5.5], [1.448, -9.2, 5.5], [5.794, -6.691, 5.5], [2.897, -6.691, 5.5], [-0.0, -6.691, 5.5], [4.346, -4.182, 5.5], [1.448, -4.182, 5.5], [7.243, -9.2, 5.5], [2.897, -1.673, 5.5], [-0.0, -1.673, 5.5], [7.243, -4.182, 5.5], [4.346, -10.873, 6.897], [2.897, -8.364, 6.897], [-0.0, -8.364, 6.897], [4.346, -5.854, 6.897], [1.449, -5.854, 6.897], [7.243, -10.873, 6.897], [2.897, -3.345, 6.897], [-0.0, -3.345, 6.897], [5.794, -8.364, 6.897], [1.449, -0.836, 6.897], [7.243, -5.854, 6.897], [5.794, -3.345, 6.897], [5.794, -11.709, 7.626], [4.346, -9.2, 7.626], [1.448, -9.2, 7.626], [5.794, -6.691, 7.626], [2.897, -6.691, 7.626], [-0.0, -6.691, 7.626], [4.346, -4.182, 7.626], [1.448, -4.182, 7.626], [7.243, -9.2, 7.626], [2.897, -1.673, 7.626], [-0.0, -1.673, 7.626], [7.243, -4.182, 7.626], [4.346, -10.873, 9.138], [2.897, -8.364, 9.138], [-0.0, -8.364, 9.138], [4.346, -5.854, 9.138], [1.449, -5.854, 9.138], [7.243, -10.873, 9.138], [2.897, -3.345, 9.138], [-0.0, -3.345, 9.138], [5.794, -8.364, 9.138], [1.449, -0.836, 9.138], [7.243, -5.854, 9.138], [5.794, -3.345, 9.138], [5.794, -11.709, 10.646], [4.346, -9.2, 10.646], [1.449, -9.2, 10.646], [5.794, -6.691, 10.646], [2.897, -6.691, 10.646], [0.0, -6.691, 10.646], [4.346, -4.182, 10.646], [1.449, -4.182, 10.646], [7.243, -9.2, 10.646], [2.897, -1.673, 10.646], [0.0, -1.673, 10.646], [7.243, -4.182, 10.646], [4.346, -10.873, 11.371], [2.897, -8.364, 11.371], [0.0, -8.364, 11.371], [4.346, -5.854, 11.371], [1.449, -5.854, 11.371], [7.243, -10.873, 11.371], [2.897, -3.345, 11.371], [0.0, -3.345, 11.371], [5.794, -8.364, 11.371], [1.449, -10.873, 11.371], [7.243, -5.854, 11.371], [5.794, -13.382, 11.371], [5.796, -11.707, 12.863], [4.349, -9.198, 12.86], [1.449, -9.198, 12.853], [5.797, -6.694, 12.857], [2.896, -6.692, 12.853], [0.003, -6.691, 12.853], [4.348, -4.183, 12.863], [1.447, -4.18, 12.86], [7.246, -9.197, 12.857], [2.896, -1.673, 12.863], [-0.003, -1.672, 12.857], [7.244, -4.184, 12.86], [4.348, -10.872, 14.378], [2.899, -8.362, 14.364], [0.002, -8.364, 14.364], [4.347, -5.861, 14.381], [1.448, -5.854, 14.365], [7.25, -10.869, 14.381], [2.898, -3.344, 14.378], [0.0, -3.338, 14.378], [5.802, -8.366, 14.378], [1.444, -10.869, 14.381], [7.239, -5.858, 14.378], [5.795, -13.383, 14.378], [5.808, -11.705, 15.072], [4.354, -9.195, 15.072], [1.45, -9.19, 15.051], [5.794, -6.71, 15.065], [2.89, -6.696, 15.051], [0.01, -6.695, 15.051], [4.345, -4.194, 15.072], [1.442, -4.178, 15.073], [7.262, -9.192, 15.065], [2.889, -11.7, 15.072], [-0.014, -1.661, 15.065], [7.245, -14.226, 15.072], [4.361, -10.887, 16.586], [2.889, -8.373, 16.563], [-0.002, -8.35, 16.562], [4.343, -5.9, 16.598], [1.464, -5.858, 16.563], [7.287, -10.854, 16.598], [2.905, -3.325, 16.585], [0.01, -3.297, 16.58], [5.833, -8.395, 16.58], [1.414, -10.846, 16.598], [7.199, -5.87, 16.58], [5.776, -13.386, 16.586], [4.348, -12.546, 18.095], [2.875, -9.994, 18.185], [-0.011, -9.98, 18.41], [4.306, -7.565, 18.409], [1.452, -7.528, 18.856], [7.294, -12.546, 18.183], [2.874, -5.059, 18.182], [0.056, -5.036, 18.408], [5.843, -10.066, 18.186], [1.452, -2.453, 18.186], [7.246, -7.527, 18.624], [5.747, -5.044, 18.186], [2.922, -11.674, 18.38], [1.414, -9.124, 18.08], [7.21, -14.206, 18.136], [2.852, -6.76, 18.08], [0.087, -6.697, 18.08], [5.816, -11.745, 18.38], [1.477, -4.157, 18.138], [7.307, -9.192, 18.157], [4.355, -9.235, 18.136], [-0.037, -1.621, 18.156], [5.772, -6.749, 18.157], [4.305, -4.181, 18.384], [3.036, -17.122, 20.229], [3.679, -19.842, 20.193], [4.35, -12.545, 20.188], [6.232, -20.649, 20.249], [5.084, -15.142, 20.249], [7.058, -13.334, 20.193], [0.278, -16.414, 20.229], [5.641, -17.756, 20.206], [7.883, -16.078, 20.207], [1.044, -9.121, 20.229], [8.217, -18.858, 20.205], [1.734, -11.883, 20.25], [2.316, -14.497, 20.193], [1.453, -17.564, 22.469], [2.127, -10.235, 22.45], [2.801, -12.947, 22.454], [4.778, -11.003, 22.455], [3.461, -15.628, 22.45], [5.473, -13.688, 22.454], [7.464, -21.812, 22.45], [4.121, -18.334, 22.44], [6.15, -16.38, 22.452], [8.145, -14.472, 22.44], [6.77, -19.107, 22.452], [0.131, -12.189, 22.452], [0.786, -14.869, 22.439], [-0.107, -7.914, 24.596], [0.562, -10.616, 24.596], [1.23, -13.318, 24.596], [3.236, -11.388, 24.596], [1.899, -16.021, 24.596], [3.905, -14.09, 24.596], [5.91, -12.16, 24.596], [2.568, -18.723, 24.596], [4.573, -16.793, 24.596], [6.579, -14.863, 24.596], [5.242, -19.495, 24.596], [7.248, -17.565, 24.596], [7.916, -20.267, 24.596], [3.013, -17.179, 26.809], [3.682, -19.881, 26.809], [4.35, -12.546, 26.809], [6.356, -20.653, 26.809], [5.019, -15.248, 26.809], [7.025, -13.318, 26.809], [0.339, -16.407, 26.809], [5.688, -17.951, 26.809], [7.693, -16.02, 26.809], [1.008, -9.072, 26.809], [8.362, -18.723, 26.809], [1.676, -11.774, 26.809], [2.345, -14.476, 26.809]]}, "notes_on_the_results": {"warnings": ["The ceramic's top, from which the height is taken, is at its highest B, and 0.61 Å above the bare face's. Of the atoms in its outer 1 Å, 8 of 24 B have risen by 0.16 to 0.61 Å and 4 of 24 B have sunk by 0.12 to 0.15 Å. The rest have kept their heights within 0.1 Å."]}, "run_times": ["search of a film's placings with PET-MAD (196 atoms): 191 s on 16 vCPUs (AMD EPYC).", "r²SCAN+rVV10 relaxation of a slab, 5 runs (52 to 196 atoms): 105 to 806 s each on 16 vCPUs (AMD EPYC, Intel Xeon)."]}